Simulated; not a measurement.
{"property": "capture of carriers at a defect's level", "host": "α-quartz SiO₂", "formula": "SiO2", "space_group": "P3_221", "defect": "S on a site of O next to an interstitial Na", "symbol": "S_O–Na_i", "level": "(0/-1)", "method": "Every value is calculated by DFT, and not measured, in our plane-wave PAW DFT code. Each is under its method's name: the screened hybrid HSE06; DD-r²SCAN, which is r²SCAN with a share of 1/ε∞ = 0.417 of unscreened exact exchange; the middle-range hybrid HISS; or plain r²SCAN, whose gap is too narrow. The cell has 144 sites, on r²SCAN's lattice, with one mean-value k-point and smooth cutoffs centred on 510 eV (HSE06 and HISS) and 540 eV (DD-r²SCAN and r²SCAN). Each charge's start came from a search of many sites, shapes and spins in r²SCAN and HSE06, on an earlier build. HSE06 relaxed those starts. To find two states that a downhill path joins, one charge's structure is then given the other charge and relaxed. Each method relaxed both states at those spins, and followed each along the line through the minima, with closed shells kept unpolarised. Lower electronic states were searched for at both minima's structures, and not at the other points. The points take a looser SCF tolerance than the default, which moved a test's energy by under 0.2 meV. Where the carrier leaves its orbital on the defect, the difference of the two curves is extended as a straight line. Levels have Kumagai and Oba's correction (Phys. Rev. B 89, 195205), and count from that method's own band edges. The ions beyond the cell are added, as a second vibration that a point charge displaces, to the relaxation energies, Huang–Rhys factors, light, barriers and cross-sections. Cross-sections follow Alkauskas, Yan and Van de Walle (Phys. Rev. B 90, 075202), on each method's anharmonic curves. All take HSE06's electron–phonon coupling with the bands within 26 meV of the edge, uncorrected for the cell's charge, and a point charge's Sommerfeld factor at HSE06's harmonic mean mass. That analysis is by our own code. There is no spin–orbit coupling, dispersion term, vibrational entropy or narrowing of the gap by vibrations.", "lab_check": {"result": "This kind missed most of the marks that were set before it was compared with measurements. Only its levels passed. The figures are HSE06's, mostly for Si, Ge and GaN, and no gate oxide or silicon nitride was checked.", "levels": "Passed in HSE06 and DD-r²SCAN, and missed in the other two. 55 of 57 were found, and missed by 0.13 eV on average (10% of the gap), and by up to 0.67. DD-r²SCAN's missed by 0.13, HISS's by 0.18 and r²SCAN's by 0.28. Differences within a host missed by 0.14 eV, which is 90% of their mean size, though those over 0.2 eV had the right sign in 93% of pairs. The only three in oxides (Ga₂O₃ and ZnO) were all about 0.4 eV too shallow (34 to 71% of their depth). HSE06's gaps of GaN and AlN are 8% too narrow, and the other hybrids' 5 to 16% too wide. Oxides' gaps may be further off.", "relaxation_energies": "Missed. 20 were too large by 0.17 eV on average (53% of the measured mean), as an offset and not a factor, and the other hybrids' were larger still. In GaN about 0.07 eV of that comes from how the measured ones are defined. Changes within a host were good to 28%, and those over 0.1 eV had the right sign in 96% of pairs. Ten phonon energies were 37% too low, largely as they leave out the ions beyond the cell.", "light": "Missed. All 16 energies were too low, by 0.45 eV on average (17%; DD-r²SCAN's missed by 12% and HISS's by 11%) and by up to 1.3 in ZnO, though changes over 0.2 eV within a host all had the right sign. Ten widths in GaN were within 11% on average, but their order was unreliable.", "cross_sections": "Missed badly. 30 of 44 got a value. The 16 that release under three times their relaxation energy were off by a median factor of 10, and by up to 10⁵. The other 14 were off by a median factor of about 6,000, and by up to 10¹⁰ or more, nearly all too low, as were all 7 at attractive centres.", "barriers": "Missed. The cross-sections' own had a value for only 11, which missed by 0.02 eV on average, or as much as their size. Of the 16 classical barriers on the curves, 8 were under 0.1 eV, and the rest were 0.12 to 2.3 eV. So a high barrier or a small cross-section here doesn't show that the real capture is slow."}, "known_error": "A random sample, of 69 levels of 25 defects, was repeated in HSE06 in a cell about twice as large, at one k-point. In gaps over 2 eV the levels moved by 0.3% of the gap on average, the relaxation energies by 1.5% of their mean and the barriers by 5% of theirs. In narrower gaps those were 1.3%, 7% and 27%, the last mostly in a few cases. Cross-sections typically moved under twofold, but at worst by over 10⁵ (in Ge). By the later, fuller set of those repeats, about one in nine distances between the minima, and one in seven Huang–Rhys factors, moved by 10% or more. Searching 26 crossings in all coordinates changed their barriers by about 20% of their mean, and lowered 5 by over 0.1 eV. In a small cell, VASP's HSE06 repeated 172 sums of the two relaxation energies to 0.3% of their mean in the wider gaps, and to 0.5% in the narrower. In one more it ended in another electronic state, and was 55% higher. A barrier that rests on an extended curve is rough. Searching 61 defects again, with three times the random moves, found a lower state at 7 of their 183 stable charges (4%).", "definitions": "Q is the mass-weighted distance along the straight line from the higher charge's minimum (x = 0) to the lower's (x = 1). A charge's relaxation energy is its energy at the other's structure above its own minimum. Its phonon energy is from the cell's curvature along Q about that minimum, and its Huang–Rhys factor counts the phonons in its relaxation. A barrier on the curves is the least classical energy at which the two states meet, with the carrier at its band's edge. Tunnelling or a crossing off the line can make a real activation energy far lower, and a repulsive centre's field adds to it. Marcus's is (released − λ)²/4λ, for the mean relaxation energy λ, where the two are within twofold. A capture is inverted if it releases more than the final charge's relaxation energy. Light's energies are vertical ones, between the level and that band's edge. They're given where they lie in the gap and both charges keep the carrier on the defect, and don't show that it glows. A width is at half height, for a Gaussian. It takes one vibration along the line for all those in the cell, and so is narrower than they would give wherever soft and stiff ones both take part. A cross-section is for direct capture by many phonons alone, into one final structure, and is the coefficient over √(3kT/m), with the density-of-states mass. It leaves out capture through excited or hydrogen-like states, other vibrations, Auger capture and light, so a real one can be far larger. The carrier is taken to be in its band, though many oxides trap holes by themselves. A host's atom between the sites, with an empty site beside it, has sometimes just swung aside by about 1 Å, with its bonds whole. A small v is a vacancy.", "notes_with_values_in_HSE06_unless_they_name_another_method": ["Some of these results are doubtful; see the notes after them."], "band_gap_eV": {"HSE06": 7.82, "DD-r²SCAN": 10.58, "HISS": 8.97, "r²SCAN": 6.61}, "level_above_valence_band_eV": {"HSE06": 5.3, "DD-r²SCAN": 7.32, "HISS": 6.17, "r²SCAN": 4.52}, "distance_between_the_minima_u½Å": {"HSE06": 7.95, "DD-r²SCAN": 8.29, "HISS": 8.21, "r²SCAN": 8.05}, "longest_move_of_an_atom_Å": {"HSE06": 0.61, "DD-r²SCAN": 0.57, "HISS": 0.59, "r²SCAN": 0.63}, "part_of_each_relaxation_energy_from_ions_beyond_the_cell_eV": 0.33, "states": [{"charge": 0, "net_spin_μB": 1, "structure_in_HSE06": "One Si lies between the sites, with 3 O at 1.60 to 1.65 Å. One Na lies between the sites, with 6 O at 2.25 to 2.59 Å, 1 S at 2.54 Å and 1 Si at 2.83 Å. One S lies 0.63 Å from a 2-fold site of O, with 1 Si at 1.99 Å and 1 Na at 2.54 Å. A 4-fold site of Si is empty, 1.21 Å from the Si, 2.13 Å from the Na and 1.98 Å from the S.", "relaxation_energy_eV": {"HSE06": 2.27, "DD-r²SCAN": 2.79, "HISS": 2.59, "r²SCAN": 2.14}, "phonon_energy_meV": {"HSE06": 22, "DD-r²SCAN": 22, "HISS": 22, "r²SCAN": 22}, "Huang_Rhys_factor": {"HSE06": 91.0, "DD-r²SCAN": 120.0, "HISS": 110.0, "r²SCAN": 84.0}}, {"charge": -1, "net_spin_μB": 0, "structure_in_HSE06": "One Si lies between the sites, with 3 O at 1.63 to 1.69 Å and 1 Si at 2.44 Å. One Na lies between the sites, with 7 O at 2.28 to 2.93 Å, 1 S at 2.52 Å and 1 Si at 2.94 Å. One S lies 0.61 Å from a 2-fold site of O, with 1 Si at 1.99 Å and 1 Na at 2.52 Å. A 4-fold site of Si is empty, 1.70 Å from the Si, 2.08 Å from the Na and 1.92 Å from the S.", "relaxation_energy_eV": {"HSE06": 2.42, "DD-r²SCAN": 2.41, "HISS": 2.53, "r²SCAN": 2.27}, "phonon_energy_meV": {"HSE06": 30, "DD-r²SCAN": 29, "HISS": 30, "r²SCAN": 29}, "Huang_Rhys_factor": {"HSE06": 72.0, "DD-r²SCAN": 75.0, "HISS": 76.0, "r²SCAN": 69.0}}], "electron_capture": {"reaction": "S_O–Na_i(0) + e⁻ → S_O–Na_i(-1)", "centre": "neutral", "energy_released_eV": {"HSE06": 2.52, "DD-r²SCAN": 3.26, "HISS": 2.8, "r²SCAN": 2.08}, "barrier_on_the_curves_eV": {"HSE06": 0.0, "HISS": 0.03, "r²SCAN": 0.02}, "Marcus's_barrier_eV": {"HSE06": 0.0, "DD-r²SCAN": 0.04, "HISS": 0.01, "r²SCAN": 0.0}, "emitted_light_eV": {"HSE06": 0.1, "DD-r²SCAN": 0.85, "HISS": 0.28}, "its_width_at_0_K_eV": {"DD-r²SCAN": 0.53}, "absorbed_light_that_frees_the_carrier_eV": {"HSE06": 4.79, "DD-r²SCAN": 6.05, "HISS": 5.39, "r²SCAN": 4.22}, "no_cross_section": "No usable electron–phonon coupling was obtained."}, "hole_capture": {"reaction": "S_O–Na_i(-1) + h⁺ → S_O–Na_i(0)", "centre": "attractive", "energy_released_eV": {"HSE06": 5.3, "DD-r²SCAN": 7.32, "HISS": 6.17, "r²SCAN": 4.52}, "barrier_rests_on_an_extended_curve_in": "DD-r²SCAN and HISS", "barrier_on_the_curves_eV": {"HSE06": "not found, as the level stops moving", "DD-r²SCAN": "over 2.5", "r²SCAN": "not found, as the level stops moving"}, "Marcus's_barrier_eV": {"HSE06": 0.94, "DD-r²SCAN": 2.14, "HISS": 1.28, "r²SCAN": 0.61}, "emitted_light_eV": {"HSE06": 3.03, "DD-r²SCAN": 4.53, "HISS": 3.58, "r²SCAN": 2.39}, "its_width_at_0_K_eV": {"HSE06": 0.51, "r²SCAN": 0.52}, "absorbed_light_that_frees_the_carrier_eV": {"HSE06": 7.72, "DD-r²SCAN": 9.73, "HISS": 8.7}, "doubts_on_the_cross_section": "An attractive centre often captures much faster through its hydrogen-like states.", "direct_multiphonon_cross_section_at_300_K_cm²": {"DD-r²SCAN": "under 1e-24", "HISS": "under 1e-24"}, "in_HSE06": {"coupling_eV_per_u½Å": 0.019, "coupling_taken_at": "S_O–Na_i(0)", "Sommerfeld_factor_at_300_K": 63.0}}, "agreement_between_methods": {"the_level_lies": {"in the gap's upper half": "HSE06, DD-r²SCAN, HISS and r²SCAN"}, "the_lower_barrier_on_the_curves_is": {"the electron's": "DD-r²SCAN and HISS"}, "the_electron's_capture_is": {"inverted": "HSE06, DD-r²SCAN and HISS", "not inverted": "r²SCAN"}, "the_hole's_capture_is": {"inverted": "HSE06, DD-r²SCAN, HISS and r²SCAN"}, "range_of_λ_among_the_hybrids_as_percent_of_its_mean": 10}, "atoms_in_HSE06": {"orbital_that_takes_the_carrier": "By Löwdin's projections at x = 0.5 and one k-point, which can make like atoms differ, it has 55% on Si1 (mostly p), 8% on Si3 (mostly p), 6% on O5 (mostly p), 6% on O2 (mostly p) and 5% on O3 (mostly p), and 1% on the half of the atoms that is furthest from the defect.", "bonds_and_near_distances_that_change_most_Å_from_0_to_-1": ["Si1–Si3 3.354 → 2.441", "O4–Na1 2.490 → 2.875", "O6–Na1 3.143 → 2.758", "Na1–O3 2.585 → 2.930", "Si3–O8 1.606 → 1.711", "Si3–O7 1.615 → 1.703"], "columns": "atom | place at x = 0, in Å from the defect's middle | move to x = 1, in Å | moments at x = 0 and 1, in μB | Bader charges likewise", "nearest_atoms": ["Si1 | 0.25 -1.54 -0.65 | -0.14 -0.45 -0.20 | 0.58 0.00 | 2.57 1.97", "Na1 | 0.07 1.44 -0.84 | -0.30 -0.16 -0.15 | 0.00 0.00 | 0.87 0.87", "S1 | -0.37 0.63 1.52 | -0.04 0.03 -0.09 | 0.00 0.00 | -1.43 -1.44", "O1 | -0.88 -0.54 -1.33 | -0.04 -0.29 -0.20 | 0.06 0.00 | -1.70 -1.69", "O2 | -0.31 -2.20 0.70 | -0.10 0.05 -0.02 | 0.07 0.00 | -1.70 -1.69", "O3 | 1.61 -0.62 -0.62 | -0.12 -0.45 -0.18 | 0.09 0.00 | -1.69 -1.69", "Si2 | 1.11 1.89 1.92 | 0.00 -0.04 -0.05 | 0.00 0.00 | 3.20 3.20", "O4 | 1.90 2.39 0.55 | 0.04 -0.02 -0.01 | 0.00 0.00 | -1.68 -1.69", "O5 | -0.61 -3.34 -2.62 | -0.49 -0.24 -0.28 | 0.06 0.00 | -1.69 -1.69", "O6 | -2.63 1.03 -2.41 | 0.03 -0.05 0.03 | 0.00 0.00 | -1.68 -1.68", "O7 | 1.47 -4.39 -1.30 | 0.17 -0.03 -0.02 | 0.03 0.00 | -1.69 -1.69", "Si3 | -0.01 -4.65 -1.90 | 0.03 0.42 0.07 | 0.03 0.00 | 3.35 3.15", "O8 | 0.07 -5.80 -3.02 | 0.15 0.26 0.10 | 0.00 0.00 | -1.67 -1.66", "O9 | -2.43 -3.71 -4.46 | -0.21 0.30 -0.48 | 0.00 0.00 | -1.68 -1.68"]}, "curves_in_HSE06": {"columns": "x | Q in u½Å | the cell's energy in eV above its own minimum, of S_O–Na_i(0) | of S_O–Na_i(-1). Brackets mark a point that the curve leaves out, as one charge's electrons are changing their state there or before it, and a dash one that wasn't obtained.", "points": ["-0.73 | -5.77 | 2.606 | 5.405", "-0.55 | -4.34 | 1.413 | 4.157", "-0.37 | -2.97 | 0.622 | 3.251", "-0.21 | -1.69 | 0.188 | 2.641", "0.00 | 0.00 | 0.000 | 2.085", "0.17 | 1.32 | 0.092 | 1.741", "0.33 | 2.65 | 0.324 | 1.383", "0.50 | 3.97 | 0.651 | 0.968", "0.67 | 5.30 | 1.056 | 0.528", "0.83 | 6.62 | 1.518 | 0.159", "1.00 | 7.95 | 1.938 | 0.000", "1.16 | 9.25 | 2.403 | 0.210", "1.27 | 10.10 | 2.875 | 0.629", "1.39 | 11.04 | (3.703) | 1.434", "1.50 | 11.95 | – | 2.641"]}, "host_crystal": {"primitive_cell_Å": ["4.9192 0.0000 0.0000", "-2.4596 4.2602 0.0000", "0.0000 0.0000 5.4160"], "supercell_matrix": [[-2, 1, 0], [-2, -3, 0], [2, 1, 2]], "nearest_image_Å": 13, "means_over_directions_in_r²SCAN": {"optical_permittivity": 2.4, "static_permittivity": 4.5, "mean_longitudinal_optical_phonon_meV": 124}, "masses_of_one_band_and_valley_in_HSE06": {"electron": {"density_of_states": 0.49, "harmonic_mean": 0.49}, "hole": {"density_of_states": 4.2, "harmonic_mean": 3.0}}}, "notes_on_the_results": {"notes_with_values_in_HSE06_unless_they_name_another_method": ["This S_O–Na_i(0) lies 0.23 eV above the lowest that was found at that charge, and so is metastable. The level between the two charges' lowest states is at 5.54 eV from the valence band's edge.", "In HSE06 and r²SCAN the level stops moving along the line before it reaches the valence band. An excited state, which an extended curve may follow, or other motions could still take it there, so this doesn't show that holes are captured slowly.", "In HSE06 and r²SCAN the carrier moves to other atoms on the way to the valence band, and the curves follow it. Its first orbital might still reach the band.", "In HSE06 and r²SCAN an atom moves by over 0.6 Å, so one straight vibration describes the change only roughly.", "In DD-r²SCAN and HISS the carrier changes its orbital on the defect between the minima. The curves keep to one orbital, so barriers beyond that change are less sure.", "A level that involves a strongly relaxed state can depend on the cell. "]}, "run_times": ["HSE06 relaxation and search for lower electronic states in our DFT code, 4 runs (145 atoms): 18 to 37 s each on one H100.", "HSE06 in our DFT code: both charges' relaxations, the points of both curves, and the searches for lower electronic states (145 atoms): 136 s on one H100.", "HSE06 relaxation of the perfect supercell, and band edges in the primitive cell, in our DFT code (144 atoms): 15 s on one H200.", "HSE06 electron–phonon couplings with the band edges in our DFT code (145 atoms): 108 s on one H100.", "DD-r²SCAN in our DFT code: both charges' relaxations, the points of both curves, and the searches for lower electronic states (145 atoms): 216 s on one H100.", "DD-r²SCAN relaxation of the perfect supercell, and band edges in the primitive cell, in our DFT code (144 atoms): 14 s on one H200.", "HISS in our DFT code: both charges' relaxations, the points of both curves, and the searches for lower electronic states (145 atoms): 225 s on one H100.", "HISS relaxation of the perfect supercell, and band edges in the primitive cell, in our DFT code (144 atoms): 24 s on one H200.", "r²SCAN in our DFT code: both charges' relaxations, the points of both curves, and the searches for lower electronic states (145 atoms): 964 s on 32 vCPUs (Intel Xeon 6975P-C).", "r²SCAN relaxation of the perfect supercell, and band edges in the primitive cell, in our DFT code (144 atoms): 10 s on 32 vCPUs (AMD EPYC)."]}